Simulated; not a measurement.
{"formula": "Sc12MgIn3", "space_group": "P4/mmm", "property": "a calculation that gave no result", "of": {"calculation": "magnetocrystalline anisotropy", "settings": {"functional": "r2SCAN", "self-consistent": false}}, "method": {"name": "magnetocrystalline anisotropy, for the crystal as relaxed in r²SCAN", "program": "dft"}, "notes": ["The remaining notes are on the crystal's structure and ground state.", "r²SCAN can give a metal moments that are too large, or that the real one lacks, and can choose the wrong order."], "caution": "The crystal's structure or ground state is in some doubt; see the notes after the results.", "structure": {"cell": {"a": 4.533, "c": 18.274}, "sites": [["Sc", "1a", 0, 0, 0], ["Sc", "1b", 0, 0, 0.5], ["Sc", "2g", 0, 0, 0.2532], ["Sc", "4i", 0, 0.5, 0.1293], ["Sc", "4i", 0, 0.5, 0.3765], ["Mg", "1c", 0.5, 0.5, 0], ["In", "1d", 0.5, 0.5, 0.5], ["In", "2h", 0.5, 0.5, 0.2524]], "relaxed_in": "r²SCAN", "starting_structure": "a calculated one from the Alexandria database"}, "ground_state": {"method": "r²SCAN", "program": "dft", "energy_above_hull_meV_per_atom": 29, "magnetic_order": "ferromagnetic", "kind_of_order_is_decided_in_this_method": false}, "notes_on_the_results": {"notes": ["The anisotropy is not settled, since the spins' response to spin–orbit coupling could not be solved.", "The remaining notes are on the crystal's structure and ground state.", "The magnetic order is undecided, since the lowest states are too close to rank with confidence."]}, "run_times": {"this_calculation": ["r²SCAN single point with force-theorem magnetic anisotropy, stopped by an error (16 atoms, 98 k-points, spin-polarised): 64 s on 16 vCPUs (AMD EPYC)."]}}